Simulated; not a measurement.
{"formula": "CdGaSbS", "space_group": "R3m", "property": "barrier to an ion's migration", "of": {"ion": "Cd", "charge": 2, "mechanism": "interstitial", "path": "the easiest"}, "method": {"name": "r²SCAN+rVV10 in a supercell, on paths from nudged elastic bands in the learned potential PET-MAD", "program": "The DFT code, with UPET 0.3.1 and ASE 3.30 for the paths", "known_error": "For insulators' own interstitials we have compared only four barriers with measurements, and plain r²SCAN was 0.2 to 0.4 eV too low for F in three fluorites, and 0.06 for Ag in AgBr."}, "notes": ["The barrier is the least energy, above the lowest form of one isolated interstitial, at which the hops that were found join into an endless path. The energy to make the interstitial, its binding to other defects, and zero-point motion are left out.", "The supercell has 64 atoms and repeats every 12.0 Å, with the crystal's lattice held. The interstitial is made by adding Cd²⁺, against a uniform background charge, so no polaron goes with it.", "The potential's own figures, the hops' lengths and the size corrections come from structures that the learned potential PET-MAD relaxed and DFT didn't. The potential was trained on r²SCAN, and has no notion of charge.", "Each energy has its own size correction, for the strain between the defect and its periodic copies, which the potential finds in a cell of 256 atoms.", "The search follows a limited number of forms and hops, and can miss a lower path.", "Fixed settings of the search for hops, unless a run says otherwise: BFGS relaxes the defect's forms to 0.015 eV/Å or for 150 steps, whichever comes first. Each hop is first relaxed halfway along, in up to 5 of the roomiest ways past the atoms in between. Only hops that may bear on a barrier, and a few more, get a band, by one of those ways. Another way gets one only if its middle lies below that band's top, so a lower way can be missed. A band starts with 5 to 9 images between its ends, and has springs of 1 eV/Å² and the improved tangent. FIRE moves it to 0.3 eV/Å or for 25 steps, and then, with its top image climbing and looser limits for the others, to 0.04 eV/Å or for 80 steps. A band that passes a resting place is split there. A top image that hasn't settled is then moved on its own, by BFGS. A hop is given up if its ends relax to other places, if over 0.12 eV/Å is left on its top image, or if an atom jumps over 2.2 Å between images. In a larger cell BFGS relaxes each form and saddle to 0.01 eV/Å or for 110 steps, with a saddle kept from moving along its unstable mode, or along its band if none is found. It counts as lost there if its fastest atom's distance to one of its 4 nearest neighbours changes by over 0.3 Å. Any band still running 120 minutes into the search is stopped, and so is any relaxation at 180 minutes.", "Fixed settings of the denser bands in PET-MAD: up to 12 hops that still have no saddle, and may decide the easiest path or the barrier that was asked for, get such bands from two starts, and keep the lower. Those have 7 to 35 images between their ends, whatever number the run has set, and springs of 5 eV/Å². FIRE moves them whole for up to 250 steps, and only then do their top images climb, by BFGS. They are given up 220 minutes into the search, and in this potential the search's other two limits on time are 180 minutes longer than usual.", "Fixed settings of DFT's correction of a hop: it takes up to 10 quasi-Newton steps, which start from the potential's force constants and move no atom over 0.2 Å. They end once the next is predicted to change the energy by under 0.02 eV, or 0.06 after the last that is allowed, and that change is added. A saddle whose first forces reach 0.15 eV/Å (rms) is also tested by a step off it, if any step is left.", "The values leave out spin–orbit coupling.", "The remaining notes are on the crystal's structure and ground state.", "Without spin–orbit coupling, a narrow gap in r²SCAN+rVV10 of a compound of Sb, Te, Hg or Tl can be too wide as well as too narrow.", "With spin–orbit coupling a gap in r²SCAN+rVV10 is usually too narrow, so it needn't be nearer the real one than the gap without."], "structure": {"cell": {"a": 4.239, "c": 20.65}, "sites": [["Cd", "3a", 0, 0, 0], ["Ga", "3a", 0, 0, 0.489], ["Sb", "3a", 0, 0, 0.8655], ["S", "3a", 0, 0, 0.3762]], "relaxed_in": "r²SCAN+rVV10", "starting_structure": "a calculated one, made by putting other elements into a structure from the Materials Project or the Crystallography Open Database and relaxing it with the learned potential PET-OMat"}, "values": {"barrier_eV": 0.28, "path_crosses_the_crystal": "in the ab plane", "hops_calculated_in_DFT": [{"between": "form A and form B", "length_Å": 2.46, "saddle_above_the_lowest_form_eV": 0.28}], "energy_above_the_lowest_form_eV": {"form A": 0.0, "form B": 0.19}, "neighbours_of_the_moving_ion": {"at_the_limiting_saddle": "1 S at 2.52 Å and 2 Sb at 2.83 to 2.89 Å", "nearest_other_atom_there": "Cd at 2.86 Å", "nearest_S_there_had_they_not_moved": "2.40 Å"}, "size_correction_in_the_barrier_eV": -0.02, "by_the_learned_potential_alone": {"barrier_eV": 0.3, "energies_along_the_limiting_hop_without_size_correction_eV": [0.0, 0.09, 0.22, 0.32, 0.26, 0.17, 0.09], "limiting_hop_bows_by_Å": 0.3}}, "ground_state": {"method": "r²SCAN+rVV10", "program": "dft", "energy_above_hull_meV_per_atom": 14, "magnetic_order": "none"}, "notes_on_the_results": {"notes": ["As the potential relaxes it, without DFT, the interstitial can rest in several forms. Form A is at (0.67, 0.33, 0.59), with 1 S at 2.62 Å, 3 Sb at 2.84 Å and 3 Cd at 3.02 Å. Form B, which is 0.13 eV higher, is at (0.33, 0.67, 0.27), with 1 Ga at 2.76 Å, 3 Sb at 2.98 Å, 3 S at 3.32 Å and 3 Cd at 2.82 Å. Form C, which is 0.38 eV higher, is at (0.33, 0.67, 0.40), with 3 S at 2.54 Å, 1 Sb at 2.82 Å, 3 Ga at 3.14 Å and 3 Cd at 3.12 Å. Form D, which is 0.60 eV higher, is at (0.59, 0.17, 0.42), with 2 S at 2.78 to 2.82 Å, 3 Ga at 2.86 to 3.33 Å, 1 Sb at 2.95 Å and 1 Cd at 2.59 Å.", "On the potential's interstitial and saddle, r²SCAN+rVV10 found forces of 0.09 eV/Å (rms). Relaxing them in r²SCAN+rVV10 moved atoms by up to 0.20 Å. That took 1 step for the interstitial and 1 step for the saddle.", "Of 35 candidate hops, the potential has a finished band for 25. The search dropped 1 of the 35 beforehand, for lying over about 5 eV halfway or for sliding to another resting place. With no correction for the cell's size, it has the limiting hop's top at 0.32 eV. The lowest hops that this calculation left to the potential are one from form A to form A, in which 2 atoms move together, by 2.91 and 2.90 Å, with its top at 0.39 eV; one from form A to form B, in which 2 atoms move together, by 2.90 and 2.74 Å, at 0.39 eV; one from form B to form B, in which 2 atoms move together, by 2.74 and 2.74 Å, at 0.39 eV. Those with no finished band include one from form D to form D, of 1.04 Å in the ab plane, whose roughly relaxed middle lies at 0.60 eV.", "No barrier is given for all three directions, since in the learned potential PET-MAD the extra Cd takes a site of Ga and pushes that atom out, which would then move on in its place.", "In the supercell the potential has 0.32 eV for the saddle that limits its own easiest path, and on the same structures, with no atom moved, a second potential, PET-OMat, has 0.37 eV."]}, "run_times": {"this_property": ["The learned potential PET-MAD, relaxations and nudged elastic bands for an interstitial's hops, then single points of the smaller cell in PET-OMat (65 atoms, at least 25 paths, minima and saddles relaxed again with 257 atoms): 45 min on 16 vCPUs (Intel Xeon).", "The learned potential PET-MAD, finite-difference Hessian to precondition DFT's steps, 3 runs (65 atoms): 64 to 67 s each on 4 vCPUs (AMD EPYC), summing to 3.3 min.", "r²SCAN+rVV10 single point, 6 runs (65 atoms, 4 k-points, charged cell): 9 to 43 s each on 16 vCPUs, summing to 2.2 min.", "Together these used 13 vCPU-hours."]}}